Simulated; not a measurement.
{"reaction": "SiMe3(nPr) → SiHMe3 + propene", "what": "β-Hydride elimination from nPr in trimethyl(propyl)silane, in the gas", "ligands": {"Me": "methyl", "nPr": "propyl"}, "about": "Each species is calculated as one uncharged molecule in vacuum, in its lowest form found, whatever its form in a real solid, liquid or vapour. Molecules are chosen to fill series, and some have never been made.", "series": ["β-Hydride elimination from nPr in MMe3(nPr), in the gas", "β-Hydride elimination from X in SiMe3X, in the gas", "β-Hydride elimination from nPr in Si(nPr)Z3, in the gas"], "method": {"program": "The DFT code, in Gaussian basis sets, with all electrons and scalar relativity (X2C).", "structures": "Shapes, conformers and spins were searched with the learned potential OrbMol-v2. The lowest few of each spin were then relaxed in PBE0-D3(BJ), which also gave the harmonic vibrations. That used x2c-TZVPPall on C and H, and the energies' basis on other atoms.", "energies": "Single points on those structures, each with a search for lower electronic states, in x2c-TZVPPall (quadruple zeta from K on) with added diffuse functions, and with no counterpoise correction. Open shells are unrestricted, and so is a singlet where that lowers it. Each species has the spin that is lowest in ωB97M-V, which is the main method. ωB97M(2) is a double hybrid.", "CCSD(T)": "On restricted Hartree–Fock orbitals, in x2c-TZVPPall, plus MP2's change on going to x2c-QZVPPall with added diffuse functions. Hf to Hg instead have cc-pwCVTZ-PP and cc-pwCVQZ-PP, with core potentials. The valence is correlated, with any shells just under it, and the rest is frozen. It isn't extrapolated to a complete basis.", "thermal_terms": "An ideal gas at 1 bar, of rigid rotors with PBE0-D3(BJ)'s unscaled harmonic vibrations. The entropy of modes under about 100 cm⁻¹ is damped by Grimme's formula. Only one conformer counts, so entropies and free energies of floppy molecules are rough. All the methods share these terms, and the spin–orbit shift.", "charges_and_bond_orders": "Intrinsic charges and spin populations come from the DFT code's own form of intrinsic atomic orbitals, and bond orders are Wiberg–Mayer indices in similar orbitals.", "spin_orbit_coupling": "Only degenerate radicals' first-order lowering is counted, from their PBE0 orbitals, or for a free atom from the DFT code's built-in PBE atom."}, "check_against_measurements": "This kind of step is unchecked, as the check had no such case. On 16 measured enthalpies of reductive elimination (of H2, CH4, SiH4 or a halogen, mostly from groups 13 and 14), ωB97M-V is off by a mean of 11 kJ/mol (3.7%), and passes the marks that were set beforehand.", "check_of_the_search": "Of 139 random reactions that were searched again, with 2.5 times the effort and other random starts, 0 of 263 species and 2 of 32 saddles came out over 4 kJ/mol lower. The largest fall in a barrier was 41 kJ/mol (13%). The reaction enthalpies moved by a mean of 0.1 kJ/mol (0.04%). That leaves out 1 whose repeat hadn't ended.", "products_less_reactants": {"enthalpy_at_298_K_kJ_per_mol": {"ωB97M-V": 118.4, "PBE0-D3(BJ)": 128.2, "r²SCAN-D4": 119.2, "ωB97M(2)": 118.3, "CCSD(T)": 114.5}, "agreement": "The 5 values agree on its sign. They span 14 kJ/mol, or 12% of ωB97M-V's.", "its_parts_kJ_per_mol": {"ωB97M-V electronic energy": 133.2, "spin–orbit shift": 0.0, "PBE0-D3(BJ) zero-point energy": -16.1, "heating to 298 K": 1.3}, "PBE0-D3(BJ)_entropy_at_298_K_J_per_mol_K": 163, "ωB97M-V_Gibbs_energy_at_1_bar_kJ_per_mol": {"298 K": 70, "500 K": 35, "700 K": 0}, "D3(BJ)_dispersion's_part_of_PBE0's_value_kJ_per_mol": 13.8}, "barrier": {"path": "One step, in the reactant's spin, in which a hydrogen moves from the ligand's β carbon to the centre, through a four-membered ring. No other mechanism was searched, and one may be faster.", "search": "It's the lowest found in 16 tries with the learned potential OrbMol-v2, refined in PBE0-D3(BJ). Only the potential's own saddle, which lies close by, was followed downhill to both sides.", "check_against_measurements": "This reaction counts as unchecked, as the check had too few cases like it. A check on 9 measured activation energies (of β-hydride elimination from alkyls of B, Al and Ga, and of the decay of SiH4, Si2H6 and GeH4) missed its marks, as only 5 gave a saddle in PBE0. With ωB97M-V added for such saddles, 9 of the same cases give one, and ωB97M-V is off by a mean of 10 kJ/mol (6.3%), and most on Si2H6, whose saddle lies under its products. Its changes between like molecules are 83% off, and too few are clear for a verdict.", "from_the_separate_reactants_to_the_saddle_without_tunnelling": {"enthalpy_at_298_K_kJ_per_mol": {"ωB97M-V": 357.4, "PBE0-D3(BJ)": 350.0, "r²SCAN-D4": 340.0, "ωB97M(2)": 363.4, "CCSD(T)": 361.3}, "agreement": "The 5 values agree on its sign. They span 23 kJ/mol, or 7% of ωB97M-V's.", "its_parts_kJ_per_mol": {"ωB97M-V electronic energy": 373.4, "spin–orbit shift": 0.0, "PBE0-D3(BJ) zero-point energy": -14.9, "heating to 298 K": -1.0}, "PBE0-D3(BJ)_entropy_at_298_K_J_per_mol_K": -2, "ωB97M-V_Gibbs_energy_at_1_bar_kJ_per_mol": {"298 K": 358, "500 K": 358, "700 K": 358}, "D3(BJ)_dispersion's_part_of_PBE0's_value_kJ_per_mol": -4.0}, "saddle_in_PBE0-D3(BJ)": {"imaginary_wavenumber_cm⁻¹": 650, "breaking": [{"bond": "C–H", "length_Å": 1.731, "order": 0.18}, {"bond": "Si–C", "length_Å": 2.305, "order": 0.29}], "forming": [{"bond": "Si–H", "length_Å": 1.628, "order": 0.45}], "moving_hydrogen's_intrinsic_charge_e": -0.22, "centre's_intrinsic_charge_e": 1.18, "atoms_Å": "Si 0.000 0.000 0.000; C 0.359 -1.120 1.477; H 1.317 -1.627 1.352; H 0.426 -0.520 2.389; H -0.431 -1.859 1.630; C 0.463 -0.490 -1.763; H 1.422 -1.010 -1.781; H 0.570 0.411 -2.374; H -0.302 -1.114 -2.230; C -1.909 -0.154 -0.088; H -2.398 0.120 0.850; H -2.344 0.445 -0.891; H -2.146 -1.206 -0.291; C 1.704 2.299 1.706; C 0.936 2.175 0.433; C -0.440 2.228 0.394; H 1.806 3.366 1.929; H 1.169 1.839 2.537; H 2.696 1.857 1.630; H 1.518 0.567 0.161; H 1.479 2.428 -0.472; H -1.012 2.198 1.313; H -0.960 2.508 -0.511"}}, "rates": {"method": "Transition-state theory for this one path, with no tunnelling or recrossing. It's capped where the step or its reverse would outrun the collisions of hard spheres 5 Å across. It's the forward rate alone, in the high-pressure limit, so a small molecule at a reactor's pressure can be far slower, and a surface far faster. The rates aren't checked against measurements, and an error of 10 kJ/mol changes one 8-fold at 300 °C. The methods share their entropies, whose error can be tenfold too, and isn't in the spread.", "200 °C": {"log10_of_the_rate_per_s": {"ωB97M-V": -26.6, "PBE0-D3(BJ)": -25.7, "r²SCAN-D4": -24.6, "ωB97M(2)": -27.2, "CCSD(T)": -27.0}, "spread_across_methods_in_powers_of_ten": 2.6, "in_ωB97M-V": {"set_by": "the saddle", "ΔH_kJ_per_mol": 357, "log10_of_the_prefactor_of_exp(−ΔH/RT)_per_s": 12.9}}, "300 °C": {"log10_of_the_rate_per_s": {"ωB97M-V": -19.6, "PBE0-D3(BJ)": -18.9, "r²SCAN-D4": -18.0, "ωB97M(2)": -20.1, "CCSD(T)": -19.9}, "spread_across_methods_in_powers_of_ten": 2.1, "in_ωB97M-V": {"set_by": "the saddle", "ΔH_kJ_per_mol": 358, "log10_of_the_prefactor_of_exp(−ΔH/RT)_per_s": 13.0}}, "400 °C": {"log10_of_the_rate_per_s": {"ωB97M-V": -14.7, "PBE0-D3(BJ)": -14.1, "r²SCAN-D4": -13.3, "ωB97M(2)": -15.1, "CCSD(T)": -14.9}, "spread_across_methods_in_powers_of_ten": 1.8, "in_ωB97M-V": {"set_by": "the saddle", "ΔH_kJ_per_mol": 358, "log10_of_the_prefactor_of_exp(−ΔH/RT)_per_s": 13.1}}}, "species": [{"species": "SiMe3(nPr)", "name": "trimethyl(propyl)silane", "formula": "C6H16Si", "spin": "singlet", "starts_relaxed": {"by the learned potential": 32, "by DFT, until clearly higher": 3}, "in_PBE0-D3(BJ)": {"bonds_to_the_centre": [{"ligand": "Me", "count": 3, "distances_Å": {"Si–C": 1.876}, "bond_order": 0.89, "relaxed_force_constant_N_per_m": 281, "ligand's_intrinsic_charge_e": -0.3}, {"ligand": "nPr", "count": 1, "distances_Å": {"Si–C": 1.882}, "bond_order": 0.87, "relaxed_force_constant_N_per_m": 276, "ligand's_intrinsic_charge_e": -0.29}], "angles_degrees": {"C–Si–C": [109, 110]}, "centre's_charge_e": {"intrinsic": 1.19, "Bader": 2.84}, "dipole_moment_D": 0.02, "highest_filled_level_eV": -7.8, "orbital_gap_eV": 7.56, "zero_point_energy_kJ_per_mol": 537.0, "entropy_at_298_K_J_per_mol_K": 433, "strongest_harmonic_infrared_bands_[cm⁻¹,km/mol]": [[857, 160], [874, 128], [1271, 89], [3038, 83], [3113, 80]], "atoms_Å": "Si 0.000 0.000 0.000; C 0.303 -0.849 1.646; H 0.363 -1.933 1.520; H 1.239 -0.516 2.100; H -0.504 -0.639 2.352; C 1.425 -0.374 -1.162; H 2.378 -0.037 -0.746; H 1.288 0.120 -2.126; H 1.507 -1.448 -1.346; C -1.598 -0.637 -0.747; H -2.448 -0.434 -0.090; H -1.800 -0.161 -1.709; H -1.554 -1.716 -0.911; C 0.923 4.027 1.048; C 1.090 2.528 0.860; C -0.141 1.859 0.258; H 0.723 4.519 0.093; H 0.082 4.245 1.711; H 1.816 4.484 1.480; H 1.323 2.068 1.826; H 1.960 2.340 0.222; H -1.013 2.050 0.895; H -0.376 2.322 -0.709"}}, {"species": "SiHMe3", "name": "trimethylsilane", "formula": "C3H10Si", "spin": "singlet", "starts_relaxed": {"by the learned potential": 16, "by DFT, until clearly higher": 1}, "in_PBE0-D3(BJ)": {"bonds_to_the_centre": [{"ligand": "H", "count": 1, "distances_Å": {"Si–H": 1.493}, "bond_order": 0.92, "relaxed_force_constant_N_per_m": 271, "ligand's_intrinsic_charge_e": -0.16}, {"ligand": "Me", "count": 3, "distances_Å": {"Si–C": 1.873}, "bond_order": 0.91, "relaxed_force_constant_N_per_m": 285, "ligand's_intrinsic_charge_e": -0.29}], "angles_degrees": {"C–Si–C": [110], "C–Si–H": [109]}, "centre's_charge_e": {"intrinsic": 1.03, "Bader": 2.81}, "dipole_moment_D": 0.59, "highest_filled_level_eV": -8.54, "orbital_gap_eV": 8.36, "zero_point_energy_kJ_per_mol": 311.5, "entropy_at_298_K_J_per_mol_K": 331, "strongest_harmonic_infrared_bands_[cm⁻¹,km/mol]": [[868, 61], [911, 317], [1273, 77], [2176, 158], [3130, 58]], "atoms_Å": "Si 0.000 0.000 0.000; H -1.474 -0.203 0.126; C 0.868 -1.176 1.171; H 0.572 -0.993 2.206; H 1.953 -1.056 1.107; H 0.632 -2.216 0.934; C 0.400 1.775 0.447; H 0.096 2.003 1.471; H -0.112 2.474 -0.218; H 1.474 1.962 0.366; C 0.504 -0.354 -1.769; H -0.006 0.313 -2.466; H 1.581 -0.216 -1.899; H 0.263 -1.381 -2.051"}}, {"species": "propene", "name": "propene", "formula": "C3H6", "smiles": "C=CC", "spin": "singlet"}], "run_times": ["search over shapes, conformers and spins, with the learned potential OrbMol-v2, 3 runs (9 to 23 atoms): 18 to 62 s each on 4 vCPUs (AMD EPYC).", "PBE0-D3(BJ) relaxations and vibrations, in the DFT code (23 atoms): 113 s on 8 vCPUs (AMD EPYC).", "single points in four functionals, with PBE0's charges and bond orders, in the DFT code, 2 runs (23 atoms): 91 to 94 s each on 8 vCPUs (AMD EPYC).", "PBE0-D3(BJ) relaxations and vibrations, in the DFT code, 2 runs (9 to 14 atoms): 12 to 23 s each on 4 vCPUs (AMD EPYC).", "single points in four functionals, with PBE0's charges and bond orders, in the DFT code, 2 runs (9 to 14 atoms): 27 to 48 s each on 4 vCPUs (AMD EPYC).", "CCSD(T) in a triple-zeta basis, and MP2 in a quadruple-zeta one, in the DFT code, 3 runs (14 to 23 atoms): 14 to 482 s each on 16 vCPUs (AMD EPYC).", "CCSD(T) in a triple-zeta basis, and MP2 in a quadruple-zeta one, in the DFT code (9 atoms): 7 s on 8 vCPUs (AMD EPYC).", "search for the saddle point, with the learned potential OrbMol-v2 (23 atoms): 419 s on 4 vCPUs (AMD EPYC).", "PBE0-D3(BJ) saddle search and vibrations, in the DFT code (23 atoms): 87 s on 8 vCPUs (AMD EPYC)."]}